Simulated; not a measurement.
{"formula": "Sr2SnSe4", "space_group": "P2_1/m", "property": "band gap under pressure", "method": {"name": "r²SCAN+rVV10, from cells of slightly less and more volume with the shape and atoms relaxed, at 0 K", "program": "dft", "known_error": "In our tests of r²SCAN on nine mostly stiff crystals without moments, the gap's dE/d ln V was on average 1.0 eV from the measured one and its dE/dP 7 meV per GPa, though a soft crystal's error per GPa can be many times that."}, "notes": ["The slopes leave out spin–orbit coupling, which can change them.", "The remaining notes are on the crystal's structure and ground state.", "The gap in r²SCAN+rVV10 is typically 20 to 30% too narrow, by our tests."], "caution": "Some of these results are doubtful; see the notes after them.", "structure": {"cell": {"a": 7.216, "b": 7.162, "c": 8.464, "beta": 107.38}, "sites": [["Sr", "2e", 0.2281, 0.25, 0.0598], ["Sr", "2e", 0.2386, 0.25, 0.5574], ["Sn", "2e", 0.761, 0.25, 0.1914], ["Se", "2e", 0.567, 0.25, 0.8926], ["Se", "2e", 0.5715, 0.25, 0.3945], ["Se", "4f", 0.0048, 0.5129, 0.2543]], "relaxed_in": "r²SCAN+rVV10", "starting_structure": "a calculated one from the Alexandria database"}, "values": {"gap_slope_with_pressure_meV_per_GPa": -23.1, "gap_slope_with_log_volume_eV": 0.75, "least_direct_gap_slope_with_log_volume_eV": 0.75, "hydrostatic_bulk_modulus_GPa": 32.3}, "ground_state": {"method": "r²SCAN+rVV10", "program": "dft", "energy_above_hull_meV_per_atom": 51, "band_gap_eV": 1.73, "band_gap_with_spin_orbit_eV": 1.69, "magnetic_order": "none"}, "notes_on_the_results": {"notes": ["With 2% less and more volume (steps of 0.02 in ln V), and the shape and atoms relaxed, the pressure changes by +0.68 and −0.61 GPa, which is a bulk modulus of 32.3 GPa. Each 1% of volume changes a by 0.28%, b by 0.42% and c by 0.31%, and the angles too.", "The r²SCAN+rVV10 gap changes by −18 meV when squeezed and by +12 meV when stretched, so dE/d ln V is 0.75 eV and dE/dP is −23.1 meV per GPa.", "The gap stays direct, so the least direct gap has nearly the same slope.", "A small strain leads to a lower energy, so the structure may be unstable, and these results are for it with its symmetry kept.", "A slope of under 1 eV in the volume is within the method's error, so even its sign is unsure.", "The remaining notes are on the crystal's structure and ground state.", "Another structure of this formula, one built by analogy with a form of Sr₂GeSe₄, in space group Ama2, lies 38 meV per atom below the crystal."]}, "run_times": {"this_property": ["r²SCAN+rVV10 relaxation in a fixed cell, 9 runs (14 atoms, 96 k-points): from 26 s (3 steps) to 47 s (5 steps) on 16 vCPUs (Intel Xeon), summing to 5.3 min.", "r²SCAN+rVV10 single point with band energies, 3 runs (14 atoms, 24 k-points): from 11 s to 19 s (both of those: bands at 36 k-points) on 16 vCPUs (Intel Xeon), summing to 43 s.", "Together these used 96 vCPU-minutes."]}}